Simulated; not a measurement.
{"formula": "NaLiUBr6", "space_group": "P-31c", "property": "orbital make-up of the electronic states", "method": {"name": "r²SCAN+U (U = 1 eV on uranium), with Löwdin's projections of the states", "program": "dft", "known_error": "We haven't tested it with a U on an f shell, and without a U another choice of orbitals often changes a share by 10 to 60% of itself, and typically moves a centre by 0.1 eV, or by 0.3 for an early metal's d and 0.7 for a metal's p."}, "notes": ["The DFT code projects the states on free atoms' orbitals, made orthogonal by Löwdin's method, and our own script averages over energy, so counts and shares are approximate.", "A shell's centre is the mean energy of the middle 80% of its filled states, over all its element's atoms, and its marks are the means around their 10% and 90% points. Its count includes its share of the bonds, so a formally empty shell has one too.", "Energies are from the valence-band top, and states are counted down to −12 eV, or −17 for U 6d and Br 4p. A shell may have gaps between its marks, so its centre is a mean and needn't be a level. Weight in a distant band can pull a mark far out, and the centre too.", "The U lowers the filled states of the shell that it acts on and raises the empty ones, so these figures depend on its size.", "In reality the 5f states of U are much changed by spin–orbit coupling and by correlation, which are left out, so their figures are only a rough guide.", "The shares of the highest filled and the lowest empty state are means over any states that are degenerate with them. Those within 0.3 eV can differ, since a flatter band nearby can outweigh that state.", "The rest of the states lies in shells that aren't named, such as most elements' outer s, or in no orbital, as between the atoms. Most metals' empty p shells aren't projected on, so their neighbours' counts and shares take in part of that weight.", "The d shell of U is wide enough to take in part of the neighbours' states, so its weight in the filled states can be too high.", "These states are calculated without spin–orbit coupling, which would split Br 4p.", "The remaining notes are on the crystal's structure and ground state.", "The ground state's moments on uranium are the spins alone, without the orbital moments that spin–orbit coupling brings. The real moments on uranium, and their order, may be quite different, or they may vanish.", "In our tests on UO₂, CeO₂ and CeF₃, the gap in r²SCAN+U was about 1 to 3 eV too narrow (against the measured gaps in Chen and Kaltsoyannis, J. Phys. Chem. C 126, 11426, 2022; Lukens et al., Chemical Science, 2023; and Itoh et al., Journal of Luminescence, 2009).", "With spin–orbit coupling a gap in r²SCAN+U is usually too narrow, so it needn't be nearer the real one than the gap without.", "r²SCAN+U can choose the wrong magnetic order, or give one to a crystal that really has none."], "caution": "The crystal's structure or ground state is in some doubt; see the notes after the results.", "values": {"filled_shells": {"U 6d": {"electrons_per_atom": 2.2, "centre_eV": null, "lower_mark_eV": null, "upper_mark_eV": -1.7}, "U 5f": {"electrons_per_atom": 2.8, "centre_eV": -0.65, "lower_mark_eV": -1.8, "upper_mark_eV": 0.0}, "Br 4p": {"electrons_per_atom": 5.4, "centre_eV": -1.81, "lower_mark_eV": -3.0, "upper_mark_eV": -0.9}}, "shares_within_0.3_eV_of_the_valence_band_top_percent": {"U 5f": 77, "Br 4p": 22, "the rest": 1}, "shares_within_0.3_eV_of_the_conduction_band_bottom_percent": {"U 5f": 85, "Br 4p": 13, "the rest": 2}, "shares_of_the_highest_filled_state_percent": {"U 5f": 73, "Br 4p": 27, "the rest": 1}, "shares_of_the_lowest_empty_state_percent": {"U 5f": 88, "Br 4p": 10, "the rest": 2}, "other_spins_edge_below_the_valence_band_top_eV": 0.75, "other_spins_edge_above_the_conduction_band_bottom_eV": 1.0, "top_and_bottom_have_opposite_spins": false}, "structure": {"cell": {"a": 7.012, "c": 13.246}, "sites": [["Na", "2b", 0, 0, 0], ["Li", "2c", "1/3", "2/3", 0.25], ["U", "2d", "2/3", "1/3", 0.25], ["Br", "12i", 0.0028, 0.3529, 0.1294]], "relaxed_in": "r²SCAN+U (U = 1 eV on uranium)", "starting_structure": "a calculated one from the Alexandria database"}, "ground_state": {"method": "r²SCAN+U", "program": "dft", "energy_above_hull_meV_per_atom": 4, "magnetic_order": "ferromagnetic", "kind_of_order_is_decided_in_this_method": false}, "notes_on_the_results": {"notes": ["Part of U 6d lies far down, among the s bands, which pull its lower mark down to −14.0 eV, and can pull its centre too, which comes out at −4.13 eV, so neither is given as a value.", "The remaining notes are on the crystal's structure and ground state.", "The magnetic order is undecided, since the lowest states are too close to rank with confidence. The spins lie 7.0 Å or more apart and hardly couple, so they would be paramagnetic at all but the lowest temperatures.", "The electrons with a U may settle in several states, and this is the lowest that a search found in this cell."]}, "run_times": {"this_property": ["r²SCAN+U single point with density of states (18 atoms, 48 k-points, 405-point k-mesh for the density of states, spin-polarised): 88 s on 16 vCPUs (Intel Xeon)."]}}